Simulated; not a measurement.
{"material": "amorphous Si₅₃B₃₆Zr₁₁ oxide", "nominal_atomic_percent": {"B": 12.77, "O": 64.54, "Si": 18.79, "Zr": 3.9}, "how_its_cells_were_made": "The learned potential PET-MAD-S 1.6 cooled 6 melts of about 97 atoms (starting temperature 4100 to 4500 K) at 110 to 120 K/ps, with its pressure corrected to DFT's, to 45% of their starting temperature, and then to 300 K in a few ps. VASP, in r²SCAN+rVV10 without spin, then relaxed each glass's atoms and volume at 0 K. Springs kept the hot anions from pairing. So fast a quench leaves more disorder than a real glass has, and the composition may really crystallise or unmix.", "cell": "Number 3 of 6. One cell's values scatter about the glass's.", "atoms_in_the_cell": {"B": 14, "O": 65, "Si": 19, "Zr": 3}, "structure": {"method": "A learned potential's quench, last relaxed in r²SCAN+rVV10 by our DFT code.", "cubic_cell_side_angstrom": 11.205, "positions_angstrom": {"B": [[6.08, 0.73, 5.74], [6.18, 8.27, 7.86], [5.75, 4.61, 5.52], [2.44, 9.79, 6.51], [7.1, 1.2, 3.61], [9.55, 6.83, 0.68], [2.31, 3.83, 11.16], [2.8, 0.31, 4.77], [0.52, 2.56, 8.58], [2.98, 2.87, 8.94], [0.32, 8.79, 5.82], [8.59, 0.59, 5.39], [5.55, 7.32, 2.63], [1.96, 4.33, 2.51]], "O": [[10.35, 5.81, 0.25], [5.23, 7.32, 8.02], [9.18, 8.42, 3.49], [2.95, 6.51, 5.43], [9.87, 9.88, 8.43], [1.38, 9.14, 10.04], [9.61, 8.04, 0.06], [0.17, 2.9, 5.19], [2.49, 4.01, 5.9], [8.33, 1.21, 4.16], [4.9, 4.96, 4.51], [0.98, 1.09, 1.73], [3.13, 10.66, 0.22], [2.28, 1.38, 5.48], [0.78, 9.77, 1.24], [5.5, 4.79, 8.66], [4.81, 8.86, 10.43], [4.64, 1.88, 1.28], [8.82, 5.93, 4.24], [4.7, 0.02, 9.29], [1.37, 8.96, 6.69], [2.14, 3.09, 3.45], [2.71, 5.4, 3.02], [0.16, 9.52, 4.69], [7.02, 1.29, 2.26], [2.87, 8.09, 0.76], [4.15, 6.38, 10.28], [10.3, 3.13, 0.53], [10.56, 7.89, 6.15], [7.47, 0.05, 9.0], [5.4, 7.28, 1.26], [10.72, 2.94, 7.73], [8.93, 10.33, 5.25], [7.52, 8.19, 7.94], [1.17, 4.46, 10.81], [5.46, 3.54, 6.31], [5.0, 0.58, 6.57], [8.96, 3.65, 5.72], [0.6, 4.6, 2.19], [2.65, 3.7, 1.29], [4.12, 2.58, 8.27], [6.77, 7.36, 3.24], [7.33, 0.46, 6.24], [8.7, 6.56, 1.71], [5.79, 9.57, 7.47], [4.44, 7.31, 3.43], [3.26, 0.48, 3.51], [10.15, 10.78, 2.81], [5.75, 10.86, 0.56], [10.78, 7.02, 8.68], [0.74, 5.73, 6.74], [6.71, 1.88, 10.89], [2.78, 10.26, 5.28], [0.32, 1.88, 9.75], [5.96, 1.08, 4.42], [10.18, 0.41, 0.29], [3.19, 10.08, 7.61], [3.15, 5.67, 7.91], [8.97, 2.04, 9.74], [9.6, 1.17, 6.22], [6.88, 5.33, 5.79], [9.25, 5.87, 6.89], [6.79, 2.51, 8.35], [3.11, 3.19, 10.27], [1.81, 2.82, 8.24]], "Si": [[2.03, 9.4, 0.27], [10.65, 6.61, 7.15], [2.31, 5.49, 6.53], [7.46, 1.59, 9.5], [1.77, 2.85, 5.05], [4.51, 6.06, 8.72], [11.15, 4.5, 0.71], [4.3, 7.6, 0.13], [4.61, 10.44, 10.71], [11.1, 11.12, 1.56], [8.48, 5.19, 5.65], [4.65, 10.72, 7.75], [5.49, 3.35, 7.92], [10.22, 1.86, 10.72], [3.73, 6.02, 4.08], [10.16, 2.68, 6.23], [8.36, 7.07, 3.18], [9.89, 9.75, 4.04], [6.05, 1.21, 0.98]], "Zr": [[10.69, 8.65, 9.71], [2.85, 1.65, 2.03], [8.16, 10.1, 7.56]]}}, "density": {"method": "The volume that VASP's r²SCAN+rVV10 gave after the learned potential's quench.", "known_error": "It was 4% from the measured density (root mean square) in 45 oxide glasses and dense films.", "g_per_cm3": 2.36}, "thermal_conductivity": {"method": "Calculated by the harmonic theory of Allen and Feldman, in r²SCAN+rVV10 without spin, by our plane-wave PAW DFT code. That relaxed the cell's atoms again at its volume, to 0.003 eV/Å, and found its force constants by perturbation theory, at 500 eV and Γ. They were interpolated to 4×4×4 wavevectors, with the long-ranged forces of the Born charges. A mode's diffusivity sums its couplings to the others by the heat flux, and we gave that sum's delta function a Gaussian's standard deviation of 1.6 meV, which is four spacings of the lower half of the modes. The modes have Bose–Einstein statistics, and the structure is frozen at every temperature. Anharmonicity, the long free paths of sound waves, any electrons' heat and a film's interfaces are left out.", "known_error": "It usually reads low, and it failed its check on films. For about 55 bulk oxide glasses at room temperature, it gave a median 0.8 of the measured value, and 0.65 to 1.1 for eight in ten. About a quarter of those were measured as diffusivities, which we multiplied by our own heat capacities. For 19 oxide and nitride films the median was 0.8 too, but that range was 0.5 to 1.6, and it predicted the changes between one laboratory's films no better than assuming none. In–Zn and In–Ga–Zn oxides read 0.45 to 0.75, and no oxide of Hf or Zr could be checked. Other temperatures are nearly unchecked, and the cold values can be much lower still, as Si₃N₄'s was at 100 K.", "at_300_k_w_per_m_k": 0.762, "along_x_y_and_z_at_300_k_w_per_m_k": [0.86, 0.619, 0.806], "by_temperature_w_per_m_k": {"100 K": 0.391, "150 K": 0.531, "200 K": 0.63, "250 K": 0.705, "300 K": 0.762, "400 K": 0.843, "500 K": 0.897, "600 K": 0.934}}, "dielectric_response": {"method": "Perturbation theory in r²SCAN+rVV10 by our DFT code, on a shifted 2×2×2 mesh, with the ions' part from the harmonic modes at Γ. One soft mode can dominate that part in a cell.", "known_error": "These weren't themselves checked against measurements. In 356 oxide cells both constants were a median 2% above those of a method in VASP, whose static constant erred by about 25% against measured oxides. That one was 1.6 to 1.8 times too high for five of nine films with much La or Zr, and only 0.4 to 0.6 of the four highest measured constants, those of Nb₂O₅, SrTa₂O₆, LaLuO₃ and a bismuth borate.", "electronic_dielectric_constant": 2.31, "static_dielectric_constant": 4.4, "mean_born_charges_e": {"B": 2.29, "O": -1.66, "Si": 3.35, "Zr": 4.17}}, "run_times": ["r²SCAN+rVV10 relaxation, perturbation theory with a field and Allen–Feldman sums in our DFT code (101 atoms): 431 s on 16 vCPUs (AMD EPYC)."]}